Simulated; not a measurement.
{"formula": "Sc4Ni2RhAu", "space_group": "R-3m", "property": "Mössbauer parameters", "of": {"nucleus": "197Au"}, "method": {"name": "r²SCAN", "program": "dft", "known_error": "Those of linear gold(I) were 11 to 38% too small, and those of square-planar gold(III) up to 1.9 mm/s off, most of all where the measured one is near zero."}, "notes": ["Spin–orbit coupling is left out, which can move the gradients at and beside Au. In our tests it moved some heavy elements' by next to nothing, and Bi's in Bi₂Se₃ by over half.", "The line was fitted to shifts from −1.47 to +2.45 mm/s, so one outside that range may be further off."], "values": {"sites": {"Au": {"isomer_shift_mm_per_s": null, "quadrupole_splitting_mm_per_s": -0.16, "Vzz_1e21_V_per_m2": -1.5, "asymmetry": 0, "Vzz_axis": "along c (towards a neighbouring Sc)"}}}, "structure": {"cell": {"a": 4.564, "c": 22.507}, "sites": [["Sc", "6c", 0, 0, 0.1211], ["Sc", "6c", 0, 0, 0.3723], ["Ni", "6c", 0, 0, 0.2532], ["Rh", "3a", 0, 0, 0], ["Au", "3b", 0, 0, 0.5]], "relaxed_in": "r²SCAN", "starting_structure": "a calculated one from the Alexandria database"}, "ground_state": {"method": "r²SCAN", "program": "dft", "energy_above_hull_meV_per_atom": 33, "magnetic_order": "none"}, "notes_on_the_results": {"notes": ["The parameters are for atoms at rest. Velocities are for the γ ray of 77.3 keV. The splitting has the sign of eQVzz, for the ground level's tabulated quadrupole moment Q of +547 mb (Stone, IAEA, INDC(NDS)-0833, 2021).", "At Au the isomer shift comes out as +6.72 mm/s.", "By Löwdin's projections in the DFT code, Au's d orbitals hold 9.57 electrons, and dxy + dx²−y² − (dxz + dyz)/2 − dz² is 0.00, with z along the axis of Vzz. These counts move charge from anions to cations, so they compare only between sites with like neighbours, and to about 0.03 electron. A positive imbalance makes Vzz more positive, but uneven p orbitals, which aren't counted, often outweigh it.", "The isomer shift is against a source in Pt, from the density at the nucleus by a straight line that is fitted to the measured shifts of 12 sites. It misses those by nearly a fifth of their range, so the shift isn't given as a value."]}, "run_times": {"this_property": ["r²SCAN single point with electric field gradients (8 atoms, 2,916 k-points): 1.9 min on 4 vCPUs (Intel Xeon).", "r²SCAN single point with electric field gradients on a coarser k-mesh as a check (8 atoms, 1,372 k-points): 41 s on 4 vCPUs (Intel Xeon).", "r²SCAN single point (8 atoms, 864 k-points): 28 s on 4 vCPUs (AMD EPYC).", "Together these used 12 vCPU-minutes."]}}